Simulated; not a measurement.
{"material": "amorphous B₀.₆Be₀.₄O₁.₃ on 4H-SiC", "family": "amorphous insulators on GaN and silicon carbide", "design": {"channel": "4H-SiC", "host": "B", "guest": "Be", "share": 0.4, "nitrogen": 0}, "what": "one cell of amorphous B₀.₆Be₀.₄O₁.₃", "formula": "Be24B36O78", "method": "Quenched from the melt with the learned potential PET-MAD, which also gave the vibrations, and relaxed with its cell in r²SCAN (our DFT code). The gap with vibrations is from one snapshot, so its difference from the gap at rest is noisy. A gap is at Γ. It passes over one filled level for every 20 anions, and up to as many empty ones that are spread over fewer than ten atoms. The optical permittivity is from r²SCAN in VASP.", "check_against_measurements": {"summary": "Barriers for holes were compared with 18 photoemission values from three groups, mostly of simple oxides on GaN. A change of insulator within one group's values was 0.63 eV off, against 1.03 eV for predicting no change, but among the metal oxides alone it was hardly better than predicting no change. Barriers for electrons failed the same check (1.6 eV off, no better than no change), and oxynitrides, the interface's own dipole and the other properties are unchecked.", "properties": {"barrier for holes": {"bar": "missed, with an error in a change of 0.63 eV, where 0.5 was allowed and predicting no change gives 1.03", "least_change_taken_as_resolved": "0.65 eV"}}, "failed": {"barrier for electrons": "an error in a change of 1.63 eV, against a bar of 0.50 and 1.60 for predicting no change"}}, "known_limit": "Against 12 measured cases on GaN and SiC, ten of this method's conduction edges were within about 0.8 eV, as often high as low. MgO's was about 3 eV too low, and that of an oxide of Al and Ti 1.5 eV too high. So a change in the barrier for electrons between insulators was no better than predicting none.", "caveats": ["By our own rule, a cell is partly crystallised if its cations' strongest Bragg peak is over half a perfect crystal's. Glassy ones have 0.15 to 0.4 of it, and some lie between.", "The hybrid's gaps of these glasses can miss those of real films by about 2 eV either way. Silica's is 9.9 eV against a measured 8.9 (Afanas'ev and Stesmans, 2000), and MgO's barriers on GaN are 2.3 eV for holes and 0.1 for electrons, against a measured 1.2 and 2.8 (Supardan and colleagues, 2019)."], "quench_ps": 14.4, "partly_crystallised": false, "density_g_cm3": 1.915, "optical_permittivity_zz": 2.204, "gap_ev": {"r2scan": 5.607, "hse06": 6.76, "dielectric_dependent_pbe0": 9.557, "dielectric_dependent_pbe0_with_vibrations": 9.163}, "cations": {"B": {"anions_around": 3.0, "median_bond_angstrom": 1.368}, "Be": {"anions_around": 3.542, "median_bond_angstrom": 1.602}}, "largest_force_left_ev_angstrom": 0.047, "structure_from_learned_potential": {"lattice_angstrom": [[11.932, 0.0, 0.0], [0.0, 11.932, 0.0], [0.0, 0.0, 11.932]], "sites_fractional": [["O", 0.1615, 0.5263, 0.1548], ["Be", 0.4068, 0.3185, 0.4153], ["O", 0.2898, 0.3585, 0.4993], ["B", 0.3636, 0.6156, 0.0404], ["O", 0.3816, 0.2078, 0.3573], ["O", 0.2433, 0.7905, 0.4747], ["O", 0.2617, 0.596, 0.0005], ["O", 0.8619, 0.367, 0.4322], ["O", 0.6816, 0.0907, 0.4809], ["O", 0.4515, 0.1885, 0.7974], ["Be", 0.741, 0.2728, 0.8751], ["O", 0.139, 0.4485, 0.9684], ["Be", 0.3501, 0.6955, 0.6596], ["B", 0.9584, 0.3077, 0.4268], ["B", 0.8632, 0.247, 0.6764], ["Be", 0.6555, 0.9839, 0.7564], ["O", 0.932, 0.3826, 0.9195], ["B", 0.2954, 0.8641, 0.786], ["O", 0.6316, 0.2058, 0.6353], ["Be", 0.6352, 0.4852, 0.9157], ["O", 0.5345, 0.5976, 0.2873], ["B", 0.6989, 0.1073, 0.9981], ["B", 0.1205, 0.4613, 0.2383], ["O", 0.4394, 0.6649, 0.9658], ["B", 0.8967, 0.8234, 0.4838], ["Be", 0.3041, 0.4992, 0.3386], ["B", 0.2192, 0.5188, 0.6468], ["O", 0.5282, 0.5204, 0.6438], ["B", 0.2899, 0.1445, 0.3535], ["O", 0.6682, 0.197, 0.9423], ["Be", 0.8092, 0.9193, 0.6705], ["B", 0.9145, 0.5087, 0.2395], ["O", 0.6262, 0.0639, 0.085], ["O", 0.8291, 0.2372, 0.7872], ["O", 0.183, 0.2004, 0.3706], ["O", 0.9526, 0.3216, 0.6766], ["B", 0.855, 0.0022, 0.0694], ["O", 0.7296, 0.0296, 0.6617], ["Be", 0.0741, 0.1628, 0.3188], ["Be", 0.1801, 0.3284, 0.4208], ["O", 0.5989, 0.8456, 0.4462], ["O", 0.6639, 0.6711, 0.5673], ["B", 0.7238, 0.1236, 0.5905], ["O", 0.284, 0.0327, 0.3369], ["O", 0.8036, 0.8411, 0.5471], ["O", 0.0672, 0.2685, 0.072], ["O", 0.7355, 0.4009, 0.9183], ["O", 0.7228, 0.8711, 0.7737], ["O", 0.0689, 0.2593, 0.8554], ["O", 0.1239, 0.4637, 0.6487], ["B", 0.5578, 0.9019, 0.3628], ["B", 0.964, 0.708, 0.3178], ["O", 0.7979, 0.0517, 0.9818], ["O", 0.8907, 0.757, 0.3894], ["Be", 0.3301, 0.9211, 0.3091], ["B", 0.0319, 0.0062, 0.1534], ["B", 0.3914, 0.7059, 0.866], ["O", 0.8058, 0.9659, 0.1634], ["B", 0.9961, 0.2101, 0.1283], ["B", 0.494, 0.6433, 0.1926], ["Be", 0.4308, 0.5136, 0.7378], ["O", 0.9583, 0.2128, 0.3592], ["O", 0.3435, 0.8088, 0.8735], ["O", 0.4586, 0.8753, 0.3048], ["Be", 0.2238, 0.7306, 0.3611], ["O", 0.0062, 0.4403, 0.249], ["O", 0.1171, 0.1069, 0.7403], ["O", 0.6559, 0.6001, 0.9786], ["B", 0.4944, 0.1036, 0.8651], ["B", 0.7022, 0.8036, 0.865], ["O", 0.2581, 0.2044, 0.8432], ["O", 0.7419, 0.133, 0.2906], ["O", 0.1316, 0.9391, 0.6342], ["B", 0.1613, 0.0046, 0.7306], ["B", 0.1283, 0.8344, 0.2546], ["O", 0.2417, 0.8276, 0.263], ["B", 0.7215, 0.4654, 0.2936], ["B", 0.6841, 0.0772, 0.3725], ["O", 0.6166, 0.4219, 0.2706], ["O", 0.9256, 0.622, 0.2543], ["O", 0.4033, 0.5889, 0.1439], ["O", 0.6046, 0.8029, 0.9208], ["O", 0.8515, 0.5577, 0.9647], ["O", 0.0774, 0.7417, 0.3071], ["Be", 0.9508, 0.3027, 0.815], ["Be", 0.2234, 0.85, 0.5807], ["O", 0.9987, 0.8686, 0.5114], ["Be", 0.8539, 0.1938, 0.2716], ["O", 0.2409, 0.6248, 0.616], ["B", 0.512, 0.0347, 0.0532], ["B", 0.7658, 0.6323, 0.9487], ["O", 0.4611, 0.0996, 0.9753], ["Be", 0.0621, 0.3462, 0.9669], ["Be", 0.5699, 0.7096, 0.0005], ["Be", 0.3132, 0.671, 0.4938], ["O", 0.5387, 0.7363, 0.1402], ["B", 0.5226, 0.4814, 0.3016], ["O", 0.5097, 0.3143, 0.503], ["O", 0.1942, 0.422, 0.3176], ["B", 0.5678, 0.2574, 0.5683], ["B", 0.8416, 0.4473, 0.9366], ["O", 0.5585, 0.0242, 0.8204], ["B", 0.3461, 0.2156, 0.772], ["Be", 0.6995, 0.0293, 0.198], ["B", 0.82, 0.4702, 0.4682], ["O", 0.8253, 0.1908, 0.5868], ["O", 0.9717, 0.9995, 0.0576], ["O", 0.7103, 0.5318, 0.7313], ["O", 0.7369, 0.5107, 0.398], ["O", 0.428, 0.6859, 0.5543], ["B", 0.1478, 0.1918, 0.8152], ["O", 0.81, 0.4619, 0.2198], ["Be", 0.4894, 0.8532, 0.1764], ["O", 0.9377, 0.9381, 0.6906], ["B", 0.3119, 0.3502, 0.6119], ["O", 0.2366, 0.9609, 0.8043], ["O", 0.0647, 0.9133, 0.209], ["O", 0.8872, 0.215, 0.152], ["O", 0.7885, 0.7311, 0.8989], ["O", 0.8484, 0.5247, 0.5606], ["Be", 0.5406, 0.6327, 0.5724], ["O", 0.0543, 0.1108, 0.1983], ["Be", 0.686, 0.7851, 0.5148], ["O", 0.327, 0.2506, 0.6616], ["O", 0.5406, 0.471, 0.8251], ["O", 0.3042, 0.8221, 0.6807], ["B", 0.1815, 0.5178, 0.0401], ["O", 0.465, 0.9482, 0.1026], ["O", 0.0548, 0.3412, 0.4801], ["B", 0.6027, 0.5058, 0.7307], ["Be", 0.7498, 0.5861, 0.619], ["O", 0.6205, 0.9936, 0.3134], ["O", 0.4242, 0.4364, 0.3383], ["B", 0.0132, 0.9182, 0.6148], ["Be", 0.0357, 0.3882, 0.6037], ["O", 0.3938, 0.6405, 0.7741], ["O", 0.3195, 0.4501, 0.6793], ["O", 0.285, 0.6178, 0.3765]]}, "structure_after_r2scan": {"lattice_angstrom": [[11.4, 0.028, 0.253], [0.028, 11.753, -0.362], [0.253, -0.362, 12.011]], "sites_fractional": [["O", 0.1838, 0.5075, 0.1694], ["Be", 0.4155, 0.3099, 0.4152], ["O", 0.2889, 0.3521, 0.5098], ["B", 0.3574, 0.6195, 0.0291], ["O", 0.3953, 0.1862, 0.3752], ["O", 0.2695, 0.8086, 0.4568], ["O", 0.2466, 0.5978, 0.0067], ["O", 0.847, 0.3325, 0.4109], ["O", 0.711, 0.064, 0.479], ["O", 0.4583, 0.206, 0.8298], ["Be", 0.7217, 0.2718, 0.8923], ["O", 0.1018, 0.4599, 0.9906], ["Be", 0.3486, 0.7083, 0.6547], ["B", 0.9493, 0.276, 0.4324], ["B", 0.8484, 0.2572, 0.6872], ["Be", 0.6484, 0.986, 0.758], ["O", 0.9012, 0.3666, 0.9507], ["B", 0.3024, 0.8961, 0.7742], ["O", 0.6109, 0.1876, 0.6185], ["Be", 0.606, 0.4948, 0.923], ["O", 0.5242, 0.5892, 0.2708], ["B", 0.6987, 0.0981, 0.0072], ["B", 0.121, 0.4514, 0.2481], ["O", 0.4178, 0.6969, 0.9642], ["B", 0.9099, 0.8197, 0.487], ["Be", 0.2971, 0.4885, 0.3417], ["B", 0.1931, 0.5431, 0.6354], ["O", 0.5142, 0.516, 0.6481], ["B", 0.2955, 0.1275, 0.3744], ["O", 0.659, 0.1872, 0.9591], ["Be", 0.8176, 0.9228, 0.6775], ["B", 0.9176, 0.5202, 0.2224], ["O", 0.6245, 0.0476, 0.0903], ["O", 0.8089, 0.237, 0.7944], ["O", 0.187, 0.1912, 0.3767], ["O", 0.9333, 0.3409, 0.6951], ["B", 0.8695, 0.9955, 0.0598], ["O", 0.7299, 0.0299, 0.6657], ["Be", 0.0842, 0.1369, 0.3187], ["Be", 0.171, 0.3198, 0.4342], ["O", 0.6188, 0.8211, 0.4511], ["O", 0.6765, 0.648, 0.5713], ["B", 0.724, 0.1158, 0.5892], ["O", 0.2799, 0.0136, 0.3755], ["O", 0.8175, 0.8274, 0.5616], ["O", 0.0797, 0.2595, 0.073], ["O", 0.703, 0.4048, 0.935], ["O", 0.7277, 0.8796, 0.7817], ["O", 0.056, 0.2672, 0.8603], ["O", 0.0893, 0.4988, 0.6274], ["B", 0.5758, 0.8765, 0.3715], ["B", 0.9753, 0.7146, 0.3042], ["O", 0.8071, 0.0503, 0.9826], ["O", 0.9018, 0.7478, 0.3918], ["Be", 0.3319, 0.8945, 0.3629], ["B", 0.0594, 0.9935, 0.1292], ["B", 0.3752, 0.7346, 0.8649], ["O", 0.82, 0.9545, 0.1519], ["B", 0.0103, 0.1993, 0.1333], ["B", 0.4919, 0.6355, 0.1767], ["Be", 0.4087, 0.5284, 0.7428], ["O", 0.9603, 0.175, 0.3676], ["O", 0.3344, 0.8429, 0.8661], ["O", 0.4661, 0.8633, 0.3287], ["Be", 0.2303, 0.7279, 0.3494], ["O", 0.0005, 0.4448, 0.251], ["O", 0.1373, 0.1473, 0.7133], ["O", 0.6378, 0.6167, 0.9725], ["B", 0.4851, 0.1031, 0.8774], ["B", 0.7048, 0.8174, 0.8732], ["O", 0.2593, 0.2588, 0.8342], ["O", 0.7364, 0.1219, 0.2891], ["O", 0.1489, 0.967, 0.615], ["B", 0.1773, 0.0407, 0.7088], ["B", 0.16, 0.8277, 0.2269], ["O", 0.2743, 0.8094, 0.2484], ["B", 0.7262, 0.4641, 0.2785], ["B", 0.6983, 0.0546, 0.3716], ["O", 0.6197, 0.414, 0.2621], ["O", 0.9406, 0.6347, 0.2269], ["O", 0.4189, 0.5704, 0.1089], ["O", 0.6057, 0.829, 0.9376], ["O", 0.8385, 0.5598, 0.9651], ["O", 0.0909, 0.7563, 0.2952], ["Be", 0.9324, 0.3067, 0.828], ["Be", 0.2444, 0.8732, 0.5678], ["O", 0.0115, 0.879, 0.5029], ["Be", 0.8546, 0.1819, 0.2796], ["O", 0.2314, 0.6473, 0.6059], ["B", 0.5015, 0.0265, 0.0665], ["B", 0.7563, 0.6401, 0.9461], ["O", 0.4525, 0.0868, 0.9869], ["Be", 0.0434, 0.3428, 0.9832], ["Be", 0.557, 0.7331, 0.005], ["Be", 0.3198, 0.6738, 0.487], ["O", 0.5253, 0.7407, 0.143], ["B", 0.5183, 0.4731, 0.2898], ["O", 0.5315, 0.3231, 0.4864], ["O", 0.1837, 0.4116, 0.3326], ["B", 0.5652, 0.2542, 0.5538], ["B", 0.8158, 0.4459, 0.9558], ["O", 0.533, 0.0195, 0.8096], ["B", 0.3673, 0.2496, 0.7808], ["Be", 0.7037, 0.0112, 0.1953], ["B", 0.8207, 0.4426, 0.451], ["O", 0.8201, 0.1982, 0.5929], ["O", 0.991, 0.9917, 0.04], ["O", 0.7046, 0.5021, 0.7252], ["O", 0.7522, 0.5033, 0.3857], ["O", 0.4349, 0.6815, 0.5503], ["B", 0.1511, 0.2258, 0.8046], ["O", 0.8082, 0.4792, 0.1953], ["Be", 0.4625, 0.8546, 0.1967], ["O", 0.951, 0.9542, 0.6883], ["B", 0.3156, 0.3672, 0.619], ["O", 0.2477, 0.0004, 0.7864], ["O", 0.1132, 0.8976, 0.1587], ["O", 0.8977, 0.2085, 0.1652], ["O", 0.789, 0.7357, 0.8967], ["O", 0.8588, 0.4869, 0.5502], ["Be", 0.5447, 0.6189, 0.5738], ["O", 0.0739, 0.0966, 0.1904], ["Be", 0.7018, 0.7637, 0.523], ["O", 0.3795, 0.2896, 0.6733], ["O", 0.5162, 0.4797, 0.8285], ["O", 0.3174, 0.8437, 0.6697], ["B", 0.1718, 0.5164, 0.0547], ["O", 0.4457, 0.953, 0.1278], ["O", 0.0356, 0.3275, 0.4907], ["B", 0.5886, 0.495, 0.732], ["Be", 0.7552, 0.5561, 0.6191], ["O", 0.6438, 0.9604, 0.3153], ["O", 0.4196, 0.4247, 0.3338], ["B", 0.0264, 0.9361, 0.6051], ["Be", 0.9883, 0.4164, 0.5996], ["O", 0.3785, 0.661, 0.7734], ["O", 0.2888, 0.471, 0.6815], ["O", 0.2805, 0.6128, 0.376]]}, "run_times": ["r²SCAN and HSE06 on the channel's crystal in our DFT code (8 atoms): 8 s on 16 vCPUs (Intel Xeon).", "melt, quench and vibrations of the glass with PET-MAD, 6 runs (138 atoms): 2,445 to 4,229 s each on 4 vCPUs (AMD EPYC).", "r²SCAN relaxation of the glass in our DFT code, 6 runs (138 atoms): 174 to 626 s each on 16 vCPUs (Intel Xeon).", "levels of the glass in our DFT code, once with HSE06 and twice with dielectric-dependent PBE0, 6 runs (138 atoms): 273 to 420 s each on 16 vCPUs (Intel Xeon).", "melt and quench of the insulator on the channel with PET-MAD, 10 runs (311 atoms): 763 to 2,041 s each on 16 vCPUs (AMD EPYC, Intel Xeon).", "r²SCAN relaxation of the stack in our DFT code, 10 runs (407 atoms): 198 to 306 s each on 16 vCPUs (Intel Xeon)."]}